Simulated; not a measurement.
{"material": "amorphous Ta₀.₈Si₀.₂O₁.₄₆N₀.₆₃ on GaN", "family": "amorphous insulators on GaN and silicon carbide", "design": {"channel": "GaN", "host": "Ta", "guest": "Si", "share": 0.2, "nitrogen": 0.3}, "what": "one periodic stack of amorphous Ta₀.₈Si₀.₂O₁.₄₆N₀.₆₃ and GaN(0001), with two interfaces", "formula": "Ga120Ta28H18N144O57Si7", "method": "Quenched from the melt with the learned potential PET-MAD, and partly relaxed in r²SCAN with the channel's inner planes held. The barriers use this stack's line-up, HSE06 edges for the channel, and dielectric-dependent PBE0 edges for the vibrating glass. The channel is two mirrored halves, whose backs are capped with hydrogen and face each other across a gap.", "check_against_measurements": {"summary": "Barriers for holes were compared with 18 photoemission values from three groups, mostly of simple oxides on GaN. A change of insulator within one group's values was 0.63 eV off, against 1.03 eV for predicting no change, but among the metal oxides alone it was hardly better than predicting no change. Barriers for electrons failed the same check (1.6 eV off, no better than no change), and oxynitrides, the interface's own dipole and the other properties are unchecked.", "properties": {"barrier for holes": {"bar": "missed, with an error in a change of 0.63 eV, where 0.5 was allowed and predicting no change gives 1.03", "least_change_taken_as_resolved": "0.65 eV"}}, "failed": {"barrier for electrons": "an error in a change of 1.63 eV, against a bar of 0.50 and 1.60 for predicting no change"}}, "known_limit": "Against 12 measured cases on GaN and SiC, ten of this method's conduction edges were within about 0.8 eV, as often high as low. MgO's was about 3 eV too low, and that of an oxide of Al and Ti 1.5 eV too high. So a change in the barrier for electrons between insulators was no better than predicting none.", "caveats": ["By our own rule, a cell is partly crystallised if its cations' strongest Bragg peak is over half a perfect crystal's. Glassy ones have 0.15 to 0.4 of it, and some lie between.", "The hybrid's gaps of these glasses can miss those of real films by about 2 eV either way. Silica's is 9.9 eV against a measured 8.9 (Afanas'ev and Stesmans, 2000), and MgO's barriers on GaN are 2.3 eV for holes and 0.1 for electrons, against a measured 1.2 and 2.8 (Supardan and colleagues, 2019)."], "against_photoemission": "This very pair wasn't compared. In the check's Ta₂O₅ on GaN, the insulator's conduction edge over the channel's valence edge is 0.78 eV above one group's measured value, and the barrier for holes is 0.44 eV above one group's measured value. Nitrogen moves the valence edge, and this design may miss by another amount.", "quench_ps": 13.8, "partly_crystallised": false, "strongest_bragg_peak_of_the_cations": 0.306, "barriers_ev": {"electrons": 0.671, "holes": 0.303}, "r2scan_gap_at_one_k_point_ev": 2.014, "largest_force_left_ev_angstrom": 0.165, "structure_from_learned_potential": {"lattice_angstrom": [[9.567, 5.524, 0.0], [-9.567, 5.524, 0.0], [0.0, 0.0, 47.279]], "sites_fractional": [["Ga", 0.0013, 0.5031, 0.5925], ["Ga", 0.1644, 0.8334, 0.5939], ["Ga", 0.9974, 0.9985, 0.5924], ["Ga", 0.1683, 0.3371, 0.5908], ["Ga", 0.332, 0.6706, 0.5946], ["Ga", 0.3347, 0.171, 0.5956], ["Ga", 0.5021, 0.5017, 0.5926], ["Ga", 0.6669, 0.8328, 0.5941], ["Ga", 0.5009, 0.0043, 0.5922], ["Ga", 0.6687, 0.3339, 0.5917], ["Ga", 0.832, 0.6654, 0.5918], ["Ga", 0.8352, 0.167, 0.5936], ["N", 0.1669, 0.6685, 0.5795], ["N", 0.3308, 0.0022, 0.5809], ["N", 0.1665, 0.1671, 0.5805], ["N", 0.3366, 0.5063, 0.5801], ["N", 0.4999, 0.8349, 0.5809], ["N", 0.501, 0.3334, 0.5796], ["N", 0.6665, 0.6684, 0.5795], ["N", 0.8321, 0.0002, 0.5796], ["N", 0.6708, 0.1685, 0.579], ["N", 0.8345, 0.4999, 0.5789], ["N", 0.9998, 0.834, 0.5786], ["N", 0.9986, 0.3352, 0.5791], ["Ga", 0.1668, 0.6671, 0.5385], ["Ga", 0.3324, 0.0004, 0.5391], ["Ga", 0.167, 0.1661, 0.5387], ["Ga", 0.3343, 0.5018, 0.5385], ["Ga", 0.5001, 0.8333, 0.539], ["Ga", 0.4998, 0.3328, 0.5385], ["Ga", 0.6668, 0.6673, 0.5384], ["Ga", 0.833, 1.0, 0.5385], ["Ga", 0.6678, 0.1671, 0.5382], ["Ga", 0.8337, 0.5, 0.538], ["Ga", 0.0004, 0.8334, 0.5381], ["Ga", 0.9989, 0.3333, 0.5382], ["N", 0.0, 0.5, 0.525], ["N", 0.1667, 0.8333, 0.525], ["N", 0.0, 0.0, 0.525], ["N", 0.1667, 0.3333, 0.525], ["N", 0.3333, 0.6667, 0.525], ["N", 0.3333, 0.1667, 0.525], ["N", 0.5, 0.5, 0.525], ["N", 0.6667, 0.8333, 0.525], ["N", 0.5, 0.0, 0.525], ["N", 0.6667, 0.3333, 0.525], ["N", 0.8333, 0.6667, 0.525], ["N", 0.8333, 0.1667, 0.525], ["Ga", 0.0, 0.5, 0.4836], ["Ga", 0.1667, 0.8333, 0.4836], ["Ga", 0.0, 0.0, 0.4836], ["Ga", 0.1667, 0.3333, 0.4836], ["Ga", 0.3333, 0.6667, 0.4836], ["Ga", 0.3333, 0.1667, 0.4836], ["Ga", 0.5, 0.5, 0.4836], ["Ga", 0.6667, 0.8333, 0.4836], ["Ga", 0.5, 0.0, 0.4836], ["Ga", 0.6667, 0.3333, 0.4836], ["Ga", 0.8333, 0.6667, 0.4836], ["Ga", 0.8333, 0.1667, 0.4836], ["N", 0.1667, 0.6667, 0.47], ["N", 0.3333, 1.0, 0.47], ["N", 0.1667, 0.1667, 0.47], ["N", 0.3333, 0.5, 0.47], ["N", 0.5, 0.8333, 0.47], ["N", 0.5, 0.3333, 0.47], ["N", 0.6667, 0.6667, 0.47], ["N", 0.8333, 1.0, 0.47], ["N", 0.6667, 0.1667, 0.47], ["N", 0.8333, 0.5, 0.47], ["N", 0.0, 0.8333, 0.47], ["N", 1.0, 0.3333, 0.47], ["Ga", 0.1667, 0.6667, 0.4286], ["Ga", 0.3333, 1.0, 0.4286], ["Ga", 0.1667, 0.1667, 0.4286], ["Ga", 0.3333, 0.5, 0.4286], ["Ga", 0.5, 0.8333, 0.4286], ["Ga", 0.5, 0.3333, 0.4286], ["Ga", 0.6667, 0.6667, 0.4286], ["Ga", 0.8333, 1.0, 0.4286], ["Ga", 0.6667, 0.1667, 0.4286], ["Ga", 0.8333, 0.5, 0.4286], ["Ga", 0.0, 0.8333, 0.4286], ["Ga", 1.0, 0.3333, 0.4286], ["N", 0.0, 0.5, 0.4151], ["N", 0.1667, 0.8333, 0.4151], ["N", 0.0, 0.0, 0.4151], ["N", 0.1667, 0.3333, 0.4151], ["N", 0.3333, 0.6667, 0.4151], ["N", 0.3333, 0.1667, 0.4151], ["N", 0.5, 0.5, 0.4151], ["N", 0.6667, 0.8333, 0.4151], ["N", 0.5, 0.0, 0.4151], ["N", 0.6667, 0.3333, 0.4151], ["N", 0.8333, 0.6667, 0.4151], ["N", 0.8333, 0.1667, 0.4151], ["Ga", 0.0, 0.5, 0.3737], ["Ga", 0.1667, 0.8333, 0.3737], ["Ga", 0.0, 0.0, 0.3737], ["Ga", 0.1667, 0.3333, 0.3737], ["Ga", 0.3333, 0.6667, 0.3737], ["Ga", 0.3333, 0.1667, 0.3737], ["Ga", 0.5, 0.5, 0.3737], ["Ga", 0.6667, 0.8333, 0.3737], ["Ga", 0.5, 0.0, 0.3737], ["Ga", 0.6667, 0.3333, 0.3737], ["Ga", 0.8333, 0.6667, 0.3737], ["Ga", 0.8333, 0.1667, 0.3737], ["N", 0.1667, 0.6667, 0.3602], ["N", 0.3333, 1.0, 0.3602], ["N", 0.1667, 0.1667, 0.3602], ["N", 0.3333, 0.5, 0.3602], ["N", 0.5, 0.8333, 0.3602], ["N", 0.5, 0.3333, 0.3602], ["N", 0.6667, 0.6667, 0.3602], ["N", 0.8333, 1.0, 0.3602], ["N", 0.6667, 0.1667, 0.3602], ["N", 0.8333, 0.5, 0.3602], ["N", 0.0, 0.8333, 0.3602], ["N", 1.0, 0.3333, 0.3602], ["H", 0.3333, 1.0, 0.3386], ["H", 0.1667, 0.1667, 0.3386], ["H", 0.3333, 0.5, 0.3386], ["H", 0.5, 0.8333, 0.3386], ["H", 0.6667, 0.6667, 0.3386], ["H", 0.6667, 0.1667, 0.3386], ["H", 0.8333, 0.5, 0.3386], ["H", 0.0, 0.8333, 0.3386], ["H", 1.0, 0.3333, 0.3386], ["Ga", 0.0054, 0.4959, 0.0001], ["Ga", 0.1636, 0.8245, 0.9992], ["Ga", 0.0041, 0.0014, 0.0023], ["Ga", 0.1772, 0.3366, 0.9991], ["Ga", 0.3399, 0.6667, 0.0046], ["Ga", 0.333, 0.1628, 0.0033], ["Ga", 0.5176, 0.49, 1.0], ["Ga", 0.6683, 0.8351, 0.001], ["Ga", 0.4935, 0.9926, 0.9954], ["Ga", 0.6646, 0.3426, 0.9989], ["Ga", 0.8316, 0.6645, 0.9969], ["Ga", 0.8426, 0.1699, 0.9971], ["N", 0.1691, 0.6621, 0.0149], ["N", 0.3309, 0.993, 0.0126], ["N", 0.168, 0.1684, 0.0143], ["N", 0.3473, 0.4982, 0.013], ["N", 0.5055, 0.8394, 0.014], ["N", 0.4963, 0.3214, 0.0174], ["N", 0.6708, 0.6688, 0.0132], ["N", 0.8354, 0.0031, 0.0137], ["N", 0.6669, 0.1675, 0.008], ["N", 0.8401, 0.5029, 0.0128], ["N", 0.9998, 0.83, 0.0132], ["N", 0.0074, 0.3317, 0.0138], ["Ga", 0.1658, 0.6659, 0.0555], ["Ga", 0.3334, 0.9983, 0.0543], ["Ga", 0.1668, 0.1676, 0.0554], ["Ga", 0.3353, 0.4983, 0.0547], ["Ga", 0.5017, 0.8356, 0.0552], ["Ga", 0.4999, 0.3325, 0.0567], ["Ga", 0.6678, 0.6669, 0.0545], ["Ga", 0.8336, 0.0012, 0.0548], ["Ga", 0.6664, 0.1668, 0.0527], ["Ga", 0.8344, 0.5011, 0.0542], ["Ga", 0.9995, 0.8317, 0.0544], ["Ga", 0.0009, 0.333, 0.0546], ["N", 0.0, 0.5, 0.0685], ["N", 0.1667, 0.8333, 0.0685], ["N", 0.0, 0.0, 0.0685], ["N", 0.1667, 0.3333, 0.0685], ["N", 0.3333, 0.6667, 0.0685], ["N", 0.3333, 0.1667, 0.0685], ["N", 0.5, 0.5, 0.0685], ["N", 0.6667, 0.8333, 0.0685], ["N", 0.5, 0.0, 0.0685], ["N", 0.6667, 0.3333, 0.0685], ["N", 0.8333, 0.6667, 0.0685], ["N", 0.8333, 0.1667, 0.0685], ["Ga", 0.0, 0.5, 0.1099], ["Ga", 0.1667, 0.8333, 0.1099], ["Ga", 0.0, 0.0, 0.1099], ["Ga", 0.1667, 0.3333, 0.1099], ["Ga", 0.3333, 0.6667, 0.1099], ["Ga", 0.3333, 0.1667, 0.1099], ["Ga", 0.5, 0.5, 0.1099], ["Ga", 0.6667, 0.8333, 0.1099], ["Ga", 0.5, 0.0, 0.1099], ["Ga", 0.6667, 0.3333, 0.1099], ["Ga", 0.8333, 0.6667, 0.1099], ["Ga", 0.8333, 0.1667, 0.1099], ["N", 0.1667, 0.6667, 0.1234], ["N", 0.3333, 1.0, 0.1234], ["N", 0.1667, 0.1667, 0.1234], ["N", 0.3333, 0.5, 0.1234], ["N", 0.5, 0.8333, 0.1234], ["N", 0.5, 0.3333, 0.1234], ["N", 0.6667, 0.6667, 0.1234], ["N", 0.8333, 1.0, 0.1234], ["N", 0.6667, 0.1667, 0.1234], ["N", 0.8333, 0.5, 0.1234], ["N", 0.0, 0.8333, 0.1234], ["N", 1.0, 0.3333, 0.1234], ["Ga", 0.1667, 0.6667, 0.1648], ["Ga", 0.3333, 1.0, 0.1648], ["Ga", 0.1667, 0.1667, 0.1648], ["Ga", 0.3333, 0.5, 0.1648], ["Ga", 0.5, 0.8333, 0.1648], ["Ga", 0.5, 0.3333, 0.1648], ["Ga", 0.6667, 0.6667, 0.1648], ["Ga", 0.8333, 1.0, 0.1648], ["Ga", 0.6667, 0.1667, 0.1648], ["Ga", 0.8333, 0.5, 0.1648], ["Ga", 0.0, 0.8333, 0.1648], ["Ga", 1.0, 0.3333, 0.1648], ["N", 0.0, 0.5, 0.1783], ["N", 0.1667, 0.8333, 0.1783], ["N", 0.0, 0.0, 0.1783], ["N", 0.1667, 0.3333, 0.1783], ["N", 0.3333, 0.6667, 0.1783], ["N", 0.3333, 0.1667, 0.1783], ["N", 0.5, 0.5, 0.1783], ["N", 0.6667, 0.8333, 0.1783], ["N", 0.5, 0.0, 0.1783], ["N", 0.6667, 0.3333, 0.1783], ["N", 0.8333, 0.6667, 0.1783], ["N", 0.8333, 0.1667, 0.1783], ["Ga", 0.0, 0.5, 0.2197], ["Ga", 0.1667, 0.8333, 0.2197], ["Ga", 0.0, 0.0, 0.2197], ["Ga", 0.1667, 0.3333, 0.2197], ["Ga", 0.3333, 0.6667, 0.2197], ["Ga", 0.3333, 0.1667, 0.2197], ["Ga", 0.5, 0.5, 0.2197], ["Ga", 0.6667, 0.8333, 0.2197], ["Ga", 0.5, 0.0, 0.2197], ["Ga", 0.6667, 0.3333, 0.2197], ["Ga", 0.8333, 0.6667, 0.2197], ["Ga", 0.8333, 0.1667, 0.2197], ["N", 0.1667, 0.6667, 0.2333], ["N", 0.3333, 1.0, 0.2333], ["N", 0.1667, 0.1667, 0.2333], ["N", 0.3333, 0.5, 0.2333], ["N", 0.5, 0.8333, 0.2333], ["N", 0.5, 0.3333, 0.2333], ["N", 0.6667, 0.6667, 0.2333], ["N", 0.8333, 1.0, 0.2333], ["N", 0.6667, 0.1667, 0.2333], ["N", 0.8333, 0.5, 0.2333], ["N", 0.0, 0.8333, 0.2333], ["N", 1.0, 0.3333, 0.2333], ["H", 0.3333, 1.0, 0.2548], ["H", 0.1667, 0.1667, 0.2548], ["H", 0.3333, 0.5, 0.2548], ["H", 0.5, 0.8333, 0.2548], ["H", 0.6667, 0.6667, 0.2548], ["H", 0.6667, 0.1667, 0.2548], ["H", 0.8333, 0.5, 0.2548], ["H", 0.0, 0.8333, 0.2548], ["H", 1.0, 0.3333, 0.2548], ["O", 0.0824, 0.6632, 0.9099], ["O", 0.8682, 0.9161, 0.9059], ["O", 0.6924, 0.3464, 0.6316], ["Ta", 0.8767, 0.4257, 0.7167], ["Si", 0.1888, 0.4688, 0.8958], ["Ta", 0.2872, 0.7972, 0.9357], ["N", 0.6641, 0.4927, 0.6783], ["N", 0.8549, 0.1679, 0.6349], ["Ta", 0.0525, 0.2934, 0.7642], ["O", 0.306, 0.6969, 0.633], ["N", 0.2879, 0.6098, 0.9166], ["N", 0.7256, 0.4438, 0.7326], ["Ta", 0.0316, 0.1073, 0.7119], ["Si", 0.336, 0.8251, 0.7993], ["N", 0.1787, 0.1511, 0.8558], ["N", 0.1375, 0.0143, 0.7141], ["O", 0.0078, 0.5057, 0.6339], ["Ta", 0.9992, 0.6199, 0.7739], ["O", 0.6869, 0.7882, 0.7873], ["N", 0.1952, 0.3712, 0.9564], ["O", 0.0699, 0.2454, 0.6797], ["O", 0.0081, 0.0027, 0.963], ["O", 0.474, 0.3689, 0.7459], ["N", 0.0013, 0.4741, 0.7484], ["Ta", 0.0739, 0.1535, 0.8233], ["O", 0.1725, 0.5172, 0.6781], ["O", 0.0458, 0.3503, 0.912], ["Si", 0.0235, 0.3374, 0.9466], ["Si", 0.9821, 0.8228, 0.6426], ["Ta", 0.5915, 0.5006, 0.7162], ["O", 0.5086, 0.496, 0.6312], ["O", 0.4658, 0.5657, 0.7767], ["N", 0.9692, 0.5863, 0.6868], ["O", 0.6836, 0.6403, 0.9005], ["N", 0.9994, 0.4693, 0.9598], ["O", 0.9015, 0.191, 0.9592], ["Ta", 0.3189, 0.2827, 0.9339], ["Ta", 0.8438, 0.3013, 0.8114], ["Ta", 0.0167, 0.3324, 0.6533], ["N", 0.4044, 0.4238, 0.6911], ["O", 0.8001, 0.2218, 0.7226], ["O", 0.7564, 0.8524, 0.849], ["Ta", 0.8134, 0.7811, 0.8127], ["O", 0.8286, 0.3306, 0.674], ["Si", 0.3266, 0.5463, 0.9457], ["N", 0.9787, 0.2591, 0.8277], ["N", 0.8368, 0.2054, 0.7776], ["N", 0.8719, 0.9828, 0.6906], ["O", 0.2032, 0.124, 0.912], ["O", 0.004, 0.5031, 0.8097], ["N", 0.1303, 0.814, 0.6339], ["O", 0.4338, 0.9373, 0.9576], ["O", 0.6767, 0.8392, 0.6332], ["Ta", 0.1686, 0.6878, 0.6569], ["O", 0.1982, 0.4598, 0.7854], ["O", 0.6924, 0.8502, 0.9618], ["O", 0.6594, 0.9521, 0.7453], ["Ta", 0.2009, 0.9991, 0.8831], ["N", 0.3035, 0.706, 0.8244], ["N", 0.3088, 0.4129, 0.8309], ["O", 0.5159, 0.2152, 0.6764], ["O", 0.9653, 0.8169, 0.6766], ["O", 0.2887, 0.388, 0.8898], ["Ta", 0.8521, 0.8716, 0.9443], ["O", 0.4351, 0.8083, 0.7756], ["Ta", 0.6026, 0.3217, 0.7663], ["O", 0.7688, 0.4148, 0.7877], ["Ta", 0.6345, 0.17, 0.6582], ["Ta", 0.8233, 0.5152, 0.6571], ["O", 0.4497, 0.5063, 0.9428], ["O", 0.9666, 0.9625, 0.813], ["O", 0.0242, 0.8523, 0.8746], ["O", 0.8869, 0.6942, 0.7895], ["Ta", 0.4703, 0.3614, 0.6585], ["Ta", 0.3528, 0.3874, 0.7921], ["O", 0.525, 0.0584, 0.6292], ["N", 0.8472, 0.6966, 0.9533], ["O", 0.1467, 0.4955, 0.8652], ["O", 0.3525, 0.6743, 0.9659], ["Ta", 0.6476, 0.4997, 0.9323], ["N", 0.1638, 0.2187, 0.7862], ["N", 0.85, 0.6633, 0.6312], ["O", 0.1796, 0.7606, 0.7833], ["O", 0.4899, 0.3304, 0.9165], ["O", 0.2344, 0.8128, 0.6891], ["O", 0.9555, 0.0995, 0.7482], ["O", 0.3381, 0.029, 0.8561], ["O", 0.9723, 0.9578, 0.6312], ["Ta", 0.0844, 0.8276, 0.7066], ["O", 0.1549, 0.3603, 0.6287], ["O", 0.6614, 0.2158, 0.8305], ["N", 0.1418, 0.771, 0.9606], ["O", 0.0091, 0.7264, 0.7402], ["O", 0.4052, 0.9927, 0.8069], ["Si", 0.7222, 0.1188, 0.7497], ["O", 0.3323, 0.1959, 0.9648], ["Ta", 0.7825, 0.9889, 0.6577], ["Ta", 0.5505, 0.7529, 0.7574], ["Ta", 0.9716, 0.6079, 0.9401], ["O", 0.3492, 0.2145, 0.6337], ["O", 0.4535, 0.3003, 0.8556], ["Ta", 0.4696, 0.1647, 0.8297], ["O", 0.5916, 0.1521, 0.7567], ["O", 0.7904, 0.4695, 0.9212], ["O", 0.8047, 0.659, 0.843], ["O", 0.2843, 0.9243, 0.9077], ["O", 0.6455, 0.0209, 0.6756], ["O", 0.6437, 0.6768, 0.7294], ["N", 0.6252, 0.4481, 0.9711], ["Si", 0.3168, 0.3203, 0.86], ["Ta", 0.8161, 0.7723, 0.8757], ["N", 0.4639, 0.2841, 0.7983], ["Ta", 0.2781, 0.4829, 0.7063], ["Ta", 0.1859, 0.5181, 0.8257], ["N", 0.1563, 0.3321, 0.7297], ["O", 0.3919, 0.6396, 0.7276]]}, "structure_after_r2scan": {"lattice_angstrom": [[9.567, 5.524, 0.0], [-9.567, 5.524, 0.0], [0.0, 0.0, 47.279]], "sites_fractional": [["Ga", 0.0012, 0.5032, 0.5929], ["Ga", 0.1632, 0.8339, 0.5943], ["Ga", 0.997, 0.9987, 0.5925], ["Ga", 0.1678, 0.3375, 0.5912], ["Ga", 0.3319, 0.6715, 0.5951], ["Ga", 0.3346, 0.1711, 0.596], ["Ga", 0.5016, 0.5015, 0.5931], ["Ga", 0.6659, 0.832, 0.5942], ["Ga", 0.5006, 0.0048, 0.5924], ["Ga", 0.6687, 0.3341, 0.5921], ["Ga", 0.8316, 0.6659, 0.5922], ["Ga", 0.8354, 0.1675, 0.5938], ["N", 0.1665, 0.669, 0.5799], ["N", 0.3304, 0.0023, 0.581], ["N", 0.1663, 0.1677, 0.5807], ["N", 0.336, 0.5067, 0.5805], ["N", 0.4995, 0.8352, 0.581], ["N", 0.5011, 0.3336, 0.5799], ["N", 0.6659, 0.6679, 0.5795], ["N", 0.8315, 0.0003, 0.5798], ["N", 0.671, 0.1692, 0.5792], ["N", 0.8346, 0.5004, 0.5792], ["N", 0.9991, 0.8343, 0.5787], ["N", 0.9983, 0.3355, 0.5792], ["Ga", 0.1668, 0.6672, 0.5387], ["Ga", 0.3323, 0.0005, 0.5392], ["Ga", 0.167, 0.1663, 0.5389], ["Ga", 0.3343, 0.502, 0.5388], ["Ga", 0.4999, 0.8333, 0.5391], ["Ga", 0.4998, 0.3329, 0.5387], ["Ga", 0.6668, 0.6672, 0.5385], ["Ga", 0.8329, 0.0, 0.5386], ["Ga", 0.6678, 0.1672, 0.5383], ["Ga", 0.8337, 0.5001, 0.5382], ["Ga", 0.0002, 0.8334, 0.5382], ["Ga", 0.9989, 0.3334, 0.5383], ["N", 0.0, 0.5, 0.525], ["N", 0.1667, 0.8333, 0.525], ["N", 0.0, 0.0, 0.525], ["N", 0.1667, 0.3333, 0.525], ["N", 0.3333, 0.6667, 0.525], ["N", 0.3333, 0.1667, 0.525], ["N", 0.5, 0.5, 0.525], ["N", 0.6667, 0.8333, 0.525], ["N", 0.5, 0.0, 0.525], ["N", 0.6667, 0.3333, 0.525], ["N", 0.8333, 0.6667, 0.525], ["N", 0.8333, 0.1667, 0.525], ["Ga", 0.0, 0.5, 0.4836], ["Ga", 0.1667, 0.8333, 0.4836], ["Ga", 0.0, 0.0, 0.4836], ["Ga", 0.1667, 0.3333, 0.4836], ["Ga", 0.3333, 0.6667, 0.4836], ["Ga", 0.3333, 0.1667, 0.4836], ["Ga", 0.5, 0.5, 0.4836], ["Ga", 0.6667, 0.8333, 0.4836], ["Ga", 0.5, 0.0, 0.4836], ["Ga", 0.6667, 0.3333, 0.4836], ["Ga", 0.8333, 0.6667, 0.4836], ["Ga", 0.8333, 0.1667, 0.4836], ["N", 0.1667, 0.6667, 0.47], ["N", 0.3333, 1.0, 0.47], ["N", 0.1667, 0.1667, 0.47], ["N", 0.3333, 0.5, 0.47], ["N", 0.5, 0.8333, 0.47], ["N", 0.5, 0.3333, 0.47], ["N", 0.6667, 0.6667, 0.47], ["N", 0.8333, 1.0, 0.47], ["N", 0.6667, 0.1667, 0.47], ["N", 0.8333, 0.5, 0.47], ["N", 0.0, 0.8333, 0.47], ["N", 1.0, 0.3333, 0.47], ["Ga", 0.1667, 0.6667, 0.4286], ["Ga", 0.3333, 1.0, 0.4286], ["Ga", 0.1667, 0.1667, 0.4286], ["Ga", 0.3333, 0.5, 0.4286], ["Ga", 0.5, 0.8333, 0.4286], ["Ga", 0.5, 0.3333, 0.4286], ["Ga", 0.6667, 0.6667, 0.4286], ["Ga", 0.8333, 1.0, 0.4286], ["Ga", 0.6667, 0.1667, 0.4286], ["Ga", 0.8333, 0.5, 0.4286], ["Ga", 0.0, 0.8333, 0.4286], ["Ga", 1.0, 0.3333, 0.4286], ["N", 0.0, 0.5, 0.4151], ["N", 0.1667, 0.8333, 0.4151], ["N", 0.0, 0.0, 0.4151], ["N", 0.1667, 0.3333, 0.4151], ["N", 0.3333, 0.6667, 0.4151], ["N", 0.3333, 0.1667, 0.4151], ["N", 0.5, 0.5, 0.4151], ["N", 0.6667, 0.8333, 0.4151], ["N", 0.5, 0.0, 0.4151], ["N", 0.6667, 0.3333, 0.4151], ["N", 0.8333, 0.6667, 0.4151], ["N", 0.8333, 0.1667, 0.4151], ["Ga", 0.0, 0.5, 0.3737], ["Ga", 0.1667, 0.8333, 0.3737], ["Ga", 0.0, 0.0, 0.3737], ["Ga", 0.1667, 0.3333, 0.3737], ["Ga", 0.3333, 0.6667, 0.3737], ["Ga", 0.3333, 0.1667, 0.3737], ["Ga", 0.5, 0.5, 0.3737], ["Ga", 0.6667, 0.8333, 0.3737], ["Ga", 0.5, 0.0, 0.3737], ["Ga", 0.6667, 0.3333, 0.3737], ["Ga", 0.8333, 0.6667, 0.3737], ["Ga", 0.8333, 0.1667, 0.3737], ["N", 0.1667, 0.6667, 0.3602], ["N", 0.3333, 1.0, 0.3602], ["N", 0.1667, 0.1667, 0.3602], ["N", 0.3333, 0.5, 0.3602], ["N", 0.5, 0.8333, 0.3602], ["N", 0.5, 0.3333, 0.3602], ["N", 0.6667, 0.6667, 0.3602], ["N", 0.8333, 1.0, 0.3602], ["N", 0.6667, 0.1667, 0.3602], ["N", 0.8333, 0.5, 0.3602], ["N", 0.0, 0.8333, 0.3602], ["N", 1.0, 0.3333, 0.3602], ["H", 0.3333, 1.0, 0.3386], ["H", 0.1667, 0.1667, 0.3386], ["H", 0.3333, 0.5, 0.3386], ["H", 0.5, 0.8333, 0.3386], ["H", 0.6667, 0.6667, 0.3386], ["H", 0.6667, 0.1667, 0.3386], ["H", 0.8333, 0.5, 0.3386], ["H", 0.0, 0.8333, 0.3386], ["H", 1.0, 0.3333, 0.3386], ["Ga", 0.001, 0.4945, 0.0007], ["Ga", 0.1607, 0.8234, 0.9994], ["Ga", 0.9991, 0.9986, 0.0015], ["Ga", 0.1735, 0.3361, 0.999], ["Ga", 0.3367, 0.6659, 0.0044], ["Ga", 0.3299, 0.1632, 0.0023], ["Ga", 0.5148, 0.49, 0.0001], ["Ga", 0.6659, 0.8339, 0.001], ["Ga", 0.4902, 0.9916, 0.9955], ["Ga", 0.6613, 0.3418, 0.9991], ["Ga", 0.8322, 0.6663, 0.9977], ["Ga", 0.8393, 0.1684, 0.9977], ["N", 0.1664, 0.6611, 0.015], ["N", 0.3284, 0.9935, 0.0122], ["N", 0.164, 0.1667, 0.0136], ["N", 0.3444, 0.4977, 0.0128], ["N", 0.5026, 0.8382, 0.0139], ["N", 0.4927, 0.3206, 0.0173], ["N", 0.6688, 0.6679, 0.0134], ["N", 0.8324, 0.0016, 0.0137], ["N", 0.6639, 0.1664, 0.0081], ["N", 0.8364, 0.5019, 0.0132], ["N", 0.9989, 0.8307, 0.0136], ["N", 0.0048, 0.3309, 0.014], ["Ga", 0.1655, 0.6659, 0.0555], ["Ga", 0.333, 0.9987, 0.0541], ["Ga", 0.1662, 0.1673, 0.055], ["Ga", 0.335, 0.4982, 0.0546], ["Ga", 0.5015, 0.8356, 0.0551], ["Ga", 0.4993, 0.3321, 0.0566], ["Ga", 0.6675, 0.6668, 0.0547], ["Ga", 0.8334, 0.0009, 0.0548], ["Ga", 0.6658, 0.1667, 0.0528], ["Ga", 0.8338, 0.501, 0.0544], ["Ga", 0.9995, 0.8321, 0.0546], ["Ga", 0.0007, 0.333, 0.0548], ["N", 0.0, 0.5, 0.0685], ["N", 0.1667, 0.8333, 0.0685], ["N", 0.0, 0.0, 0.0685], ["N", 0.1667, 0.3333, 0.0685], ["N", 0.3333, 0.6667, 0.0685], ["N", 0.3333, 0.1667, 0.0685], ["N", 0.5, 0.5, 0.0685], ["N", 0.6667, 0.8333, 0.0685], ["N", 0.5, 0.0, 0.0685], ["N", 0.6667, 0.3333, 0.0685], ["N", 0.8333, 0.6667, 0.0685], ["N", 0.8333, 0.1667, 0.0685], ["Ga", 0.0, 0.5, 0.1099], ["Ga", 0.1667, 0.8333, 0.1099], ["Ga", 0.0, 0.0, 0.1099], ["Ga", 0.1667, 0.3333, 0.1099], ["Ga", 0.3333, 0.6667, 0.1099], ["Ga", 0.3333, 0.1667, 0.1099], ["Ga", 0.5, 0.5, 0.1099], ["Ga", 0.6667, 0.8333, 0.1099], ["Ga", 0.5, 0.0, 0.1099], ["Ga", 0.6667, 0.3333, 0.1099], ["Ga", 0.8333, 0.6667, 0.1099], ["Ga", 0.8333, 0.1667, 0.1099], ["N", 0.1667, 0.6667, 0.1234], ["N", 0.3333, 1.0, 0.1234], ["N", 0.1667, 0.1667, 0.1234], ["N", 0.3333, 0.5, 0.1234], ["N", 0.5, 0.8333, 0.1234], ["N", 0.5, 0.3333, 0.1234], ["N", 0.6667, 0.6667, 0.1234], ["N", 0.8333, 1.0, 0.1234], ["N", 0.6667, 0.1667, 0.1234], ["N", 0.8333, 0.5, 0.1234], ["N", 0.0, 0.8333, 0.1234], ["N", 1.0, 0.3333, 0.1234], ["Ga", 0.1667, 0.6667, 0.1648], ["Ga", 0.3333, 1.0, 0.1648], ["Ga", 0.1667, 0.1667, 0.1648], ["Ga", 0.3333, 0.5, 0.1648], ["Ga", 0.5, 0.8333, 0.1648], ["Ga", 0.5, 0.3333, 0.1648], ["Ga", 0.6667, 0.6667, 0.1648], ["Ga", 0.8333, 1.0, 0.1648], ["Ga", 0.6667, 0.1667, 0.1648], ["Ga", 0.8333, 0.5, 0.1648], ["Ga", 0.0, 0.8333, 0.1648], ["Ga", 1.0, 0.3333, 0.1648], ["N", 0.0, 0.5, 0.1783], ["N", 0.1667, 0.8333, 0.1783], ["N", 0.0, 0.0, 0.1783], ["N", 0.1667, 0.3333, 0.1783], ["N", 0.3333, 0.6667, 0.1783], ["N", 0.3333, 0.1667, 0.1783], ["N", 0.5, 0.5, 0.1783], ["N", 0.6667, 0.8333, 0.1783], ["N", 0.5, 0.0, 0.1783], ["N", 0.6667, 0.3333, 0.1783], ["N", 0.8333, 0.6667, 0.1783], ["N", 0.8333, 0.1667, 0.1783], ["Ga", 0.0, 0.5, 0.2197], ["Ga", 0.1667, 0.8333, 0.2197], ["Ga", 0.0, 0.0, 0.2197], ["Ga", 0.1667, 0.3333, 0.2197], ["Ga", 0.3333, 0.6667, 0.2197], ["Ga", 0.3333, 0.1667, 0.2197], ["Ga", 0.5, 0.5, 0.2197], ["Ga", 0.6667, 0.8333, 0.2197], ["Ga", 0.5, 0.0, 0.2197], ["Ga", 0.6667, 0.3333, 0.2197], ["Ga", 0.8333, 0.6667, 0.2197], ["Ga", 0.8333, 0.1667, 0.2197], ["N", 0.1667, 0.6667, 0.2333], ["N", 0.3333, 1.0, 0.2333], ["N", 0.1667, 0.1667, 0.2333], ["N", 0.3333, 0.5, 0.2333], ["N", 0.5, 0.8333, 0.2333], ["N", 0.5, 0.3333, 0.2333], ["N", 0.6667, 0.6667, 0.2333], ["N", 0.8333, 1.0, 0.2333], ["N", 0.6667, 0.1667, 0.2333], ["N", 0.8333, 0.5, 0.2333], ["N", 0.0, 0.8333, 0.2333], ["N", 1.0, 0.3333, 0.2333], ["H", 0.3333, 1.0, 0.2548], ["H", 0.1667, 0.1667, 0.2548], ["H", 0.3333, 0.5, 0.2548], ["H", 0.5, 0.8333, 0.2548], ["H", 0.6667, 0.6667, 0.2548], ["H", 0.6667, 0.1667, 0.2548], ["H", 0.8333, 0.5, 0.2548], ["H", 0.0, 0.8333, 0.2548], ["H", 1.0, 0.3333, 0.2548], ["O", 0.07, 0.6585, 0.9098], ["O", 0.8834, 0.9391, 0.9059], ["O", 0.6933, 0.3452, 0.632], ["Ta", 0.8596, 0.4212, 0.7172], ["Si", 0.1716, 0.4636, 0.8958], ["Ta", 0.2798, 0.7955, 0.9359], ["N", 0.6593, 0.4907, 0.6786], ["N", 0.8528, 0.1696, 0.6352], ["Ta", 0.0303, 0.2905, 0.7641], ["O", 0.3054, 0.7004, 0.6336], ["N", 0.275, 0.6045, 0.9164], ["N", 0.7156, 0.4479, 0.7341], ["Ta", 0.0286, 0.11, 0.7124], ["Si", 0.2976, 0.8139, 0.7986], ["N", 0.1509, 0.142, 0.854], ["N", 0.1236, 0.0064, 0.7164], ["O", 0.0066, 0.5074, 0.6342], ["Ta", 0.9574, 0.6037, 0.7745], ["O", 0.6469, 0.7833, 0.79], ["N", 0.1871, 0.3711, 0.9566], ["O", 0.0851, 0.2633, 0.6815], ["O", 0.9879, 0.9834, 0.9626], ["O", 0.4611, 0.3673, 0.7439], ["N", 0.9766, 0.4601, 0.7495], ["Ta", 0.0288, 0.1277, 0.8234], ["O", 0.1605, 0.5188, 0.6783], ["O", 0.0303, 0.347, 0.9126], ["Si", 0.014, 0.3342, 0.947], ["Si", 0.979, 0.8253, 0.6431], ["Ta", 0.5842, 0.5038, 0.7166], ["O", 0.5066, 0.4943, 0.6315], ["O", 0.4358, 0.5574, 0.7762], ["N", 0.9585, 0.5861, 0.6877], ["O", 0.7002, 0.6803, 0.9082], ["N", 0.9879, 0.464, 0.9606], ["O", 0.8955, 0.1873, 0.96], ["Ta", 0.3135, 0.2854, 0.9327], ["Ta", 0.8174, 0.2884, 0.8125], ["Ta", 0.015, 0.3357, 0.6543], ["N", 0.3977, 0.421, 0.6907], ["O", 0.7732, 0.2159, 0.7233], ["O", 0.782, 0.8957, 0.8494], ["Ta", 0.78, 0.7749, 0.8127], ["O", 0.8296, 0.3306, 0.6745], ["Si", 0.3169, 0.5447, 0.9455], ["N", 0.9436, 0.2422, 0.8303], ["N", 0.8137, 0.1964, 0.7783], ["N", 0.8735, 0.9917, 0.6898], ["O", 0.2017, 0.1264, 0.9104], ["O", 0.9758, 0.4906, 0.8108], ["N", 0.1269, 0.8162, 0.6343], ["O", 0.4263, 0.9356, 0.9576], ["O", 0.6722, 0.8343, 0.6332], ["Ta", 0.1674, 0.6915, 0.657], ["O", 0.1726, 0.4543, 0.7869], ["O", 0.6831, 0.8437, 0.9617], ["O", 0.6315, 0.9466, 0.7468], ["Ta", 0.1851, 0.9923, 0.8829], ["N", 0.2757, 0.7033, 0.8251], ["N", 0.2966, 0.4229, 0.8322], ["O", 0.5143, 0.2125, 0.6765], ["O", 0.9607, 0.8198, 0.677], ["O", 0.2674, 0.3796, 0.8896], ["Ta", 0.8349, 0.8568, 0.9425], ["O", 0.3935, 0.7932, 0.7744], ["Ta", 0.5794, 0.3188, 0.7664], ["O", 0.7471, 0.4082, 0.7879], ["Ta", 0.634, 0.1691, 0.6583], ["Ta", 0.8193, 0.5174, 0.6574], ["O", 0.442, 0.5079, 0.943], ["O", 0.9456, 0.9444, 0.8074], ["O", 0.0081, 0.8416, 0.8723], ["O", 0.8427, 0.6753, 0.7905], ["Ta", 0.4676, 0.3595, 0.6588], ["Ta", 0.3237, 0.3838, 0.7941], ["O", 0.5228, 0.0575, 0.6293], ["N", 0.8409, 0.6887, 0.9556], ["O", 0.1236, 0.4893, 0.8658], ["O", 0.3425, 0.6727, 0.9657], ["Ta", 0.6443, 0.5052, 0.9334], ["N", 0.132, 0.2148, 0.7894], ["N", 0.8469, 0.666, 0.6317], ["O", 0.1365, 0.7453, 0.7851], ["O", 0.4863, 0.3397, 0.9159], ["O", 0.2222, 0.81, 0.6901], ["O", 0.9415, 0.1004, 0.7471], ["O", 0.3206, 0.021, 0.8566], ["O", 0.9686, 0.96, 0.6314], ["Ta", 0.0698, 0.8201, 0.7077], ["O", 0.1489, 0.3605, 0.6289], ["O", 0.629, 0.2033, 0.8296], ["N", 0.1346, 0.7663, 0.9609], ["O", 0.9817, 0.7129, 0.7407], ["O", 0.3658, 0.9824, 0.8055], ["Si", 0.6964, 0.1143, 0.7506], ["O", 0.3258, 0.1986, 0.9639], ["Ta", 0.7816, 0.9884, 0.6566], ["Ta", 0.5182, 0.7444, 0.7574], ["Ta", 0.9628, 0.6031, 0.9403], ["O", 0.3464, 0.2124, 0.6339], ["O", 0.4229, 0.2871, 0.8553], ["Ta", 0.4395, 0.1553, 0.8282], ["O", 0.5662, 0.1483, 0.7576], ["O", 0.7812, 0.4704, 0.9209], ["O", 0.7492, 0.6564, 0.8454], ["O", 0.2642, 0.9175, 0.9081], ["O", 0.645, 0.0189, 0.6749], ["O", 0.6265, 0.6752, 0.7316], ["N", 0.6161, 0.4421, 0.9711], ["Si", 0.2885, 0.3112, 0.8589], ["Ta", 0.8152, 0.7937, 0.8764], ["N", 0.4384, 0.2819, 0.7978], ["Ta", 0.2629, 0.4712, 0.7052], ["Ta", 0.1615, 0.5161, 0.8264], ["N", 0.1518, 0.3328, 0.7322], ["O", 0.3726, 0.6324, 0.7261]]}, "definitions": "The barrier for holes is the channel's valence edge less the insulator's, and that for electrons is the insulator's conduction edge less the channel's. By our own rule, the glass's valence edge passes over one filled level for every 20 anions, which in oxides usually puts it 0.2 to 0.7 eV under the highest, and with nitrogen can put it further. Its conduction edge passes over up to as many empty levels that are spread over fewer than ten atoms.", "run_times": ["r²SCAN and HSE06 on the channel's crystal (4 atoms): 11 s on 16 vCPUs (Intel Xeon).", "melt, quench and vibrations of the glass with PET-MAD, 6 runs (108 atoms): 2,252 to 3,412 s each on 4 vCPUs (AMD EPYC).", "r²SCAN relaxation of the glass in the DFT code, 6 runs (108 atoms): 176 to 829 s each on 16 vCPUs (AMD EPYC, Intel Xeon).", "levels of the glass in the DFT code, once with HSE06 and twice with dielectric-dependent PBE0, 6 runs (108 atoms): 204 to 554 s each on 16 vCPUs (AMD EPYC, Intel Xeon).", "melt and quench of the insulator on the channel with PET-MAD, 10 runs (284 atoms): 505 to 2,742 s each on 16 vCPUs (AMD EPYC, Intel Xeon).", "r²SCAN relaxation of the stack in the DFT code, 10 runs (374 atoms): 469 to 1,177 s each on 16 vCPUs (Intel Xeon)."]}